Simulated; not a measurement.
{"film": "amorphous InGaZnO₄", "gas": "H₂", "bond": "Ga–O", "reaction": "Ga–O + H₂ → Ga–H + H–O", "method": "Plane-wave PAW DFT in VASP 6.6.1, at Γ, in fixed periodic cells with one molecule and no spin. The learned potential PET-MAD, with D3(BJ), proposed paths from each bond's roomiest sides, chose the bonds that DFT repeats, and chose the optimiser's steps. r²SCAN+rVV10 converged every minimum and saddle on its own forces at 400 eV, and relaxed down both sides of each saddle. Vibrations, and the energies that an outcome or a doubt quotes, are also at those settings. The other energies are single points at those structures, at 600 eV and with harder PAW datasets for most non-metals, in r²SCAN+rVV10, r²SCAN, rev-vdW-DF2 and PBE0-D3(BJ), of which the last three may prefer other structures. The top and the products were also tried as a triplet and with opposed spins, in r²SCAN+rVV10.", "cells": "The film is modelled by 6 periodic cells, with no surface, which were chosen from 8 for a low energy and a wide gap. First the learned potential PET-MAD-S 1.6 quenched them from the melt at a median of about 60 K/ps, with springs to keep hot anions from pairing. r²SCAN, in an earlier build of our DFT code, then aged each by keeping whichever of over 100 local disturbances lowered it, and r²SCAN+rVV10 relaxed it to zero stress. This record uses 3 of them, with their atoms relaxed again in VASP.", "atoms_in_a_cell": {"Ga": 15, "In": 15, "O": 60, "Zn": 15}, "check_against_measurements": "These reactions missed our check against the literature, which is thin, and covers only H₂O and H₂ at Si–O, Ge–O, Si–Si and Si–N. With zero-point energies, r²SCAN+rVV10's lowest energies of reaction were 0.5 to 1.6 eV under four measured enthalpies, in silica, a sodium silicate and amorphous silicon, with one sign right. That mean error of 1.1 eV, or 530% of their size, misses both our first mark of 35% and the looser 0.3 eV that replaced it. Looking afterwards, we found each measured value between our lowest and typical ones, so these quickly made cells' most strained bonds are probably weaker than those that such measurements see. Only two of three measured orders were right, as H₂ came out harder to free from silicon than from its nitride. Two barriers met their mark of 25% on average, which says little: H₂'s release from silicon was 36% too high, and SiO₂'s typical barrier for H₂O matched a value that a model only extrapolates from the growth of cracks.", "known_errors": "In 14 such reactions of small molecules, all four functionals put the top too low against CCSD(T), by 0.16 to 0.23 eV on average (12 to 18%). So their agreement doesn't bound the error, and a rate may be 10³ to 10⁴ times too high at 25 °C, though tunnelling would raise the true one. Their energies of reaction were 0.03 to 0.05 eV off (4 to 8%). At 26 bonds in films, none of them a sulphide or selenide, our second DFT code agreed in r²SCAN+rVV10 to about 0.01 eV (1 to 2%). So did a 2×2×2 mesh, but for In₂O₃ and silicon's Si–Si, where it was 0.05 to 0.08 eV higher (3 to 13%). The search can miss the molecule's lowest pose near a bond, which leaves a barrier too low. The rest is by the learned potential. In a cell twice as wide, tops moved by 0.05 eV on average (3%) and products by 0.08 eV (13%), mostly down. The choice of random bonds leaves a typical value unsure by about 0.2 eV (11% of a top, and 27% of an energy of reaction), and a lowest value depends on these cells' few most strained bonds. The search is less sure in a film with a metal. In three of six such cases, twice the effort found a top or products 0.3 to 0.4 eV lower (about half the lowest values' mean size). It moved medians by up to 0.4 eV (45% of their mean size) for H₂O, and by up to 1.9 eV (160%) for HBr in Al₂O₃, so a large molecule's typical values in a dense film mean little.", "definitions": "The molecule H–Y splits across one of the film's bonds M–X, to give M–Y and X–H. Here M is Ga, X is O, and Y is the molecule's other H. At a metal, Y usually ends among several cations, of which M is only one and needn't be the nearest, so a film's different bonds can give much the same products. H₂ might instead reduce the cations, with both H on O, which wasn't searched, and may end far lower. Energies over the free gas include the strain of making room in a cell of fixed volume, which a surface would spare, and which can outweigh the bonds' own energies in a dense film or for a large molecule. The molecule reacts alone, inside the film. A second molecule, a surface, a charge or a radical can lower the barrier greatly. Other reactions, as where H goes to an atom that isn't bonded to M, weren't searched, and may be easier or end lower. These products too may lie lower once they have moved further apart. The top is the path's highest saddle, and the barrier counts from the lowest minimum found before it, which is usually the intact molecule near the bond or bound to M. Its way through the film to that minimum isn't included, and may be the slower step. The potential also proposed other forms of the molecule and of the products near the path's two ends, and the ways between those and the path weren't followed. The energy of reaction is that of the products' lowest form found. Where the film relaxed lower once the gas was taken away, energies count from that. Rates are for one bond, by harmonic transition-state theory, with no tunnelling or back reaction. Only the molecule, M, X and X's own H vibrate, none more softly than 60 cm⁻¹. A prefactor goes with the barrier as given, and so holds the zero-point term. The rate at 1 bar is the rate once there times the chance that a molecule is there, in equilibrium with an ideal gas, and free energies have each gas at 1 bar. The film needn't last at these temperatures.", "search": "The cells have 200 such bonds. The potential searched 24 at random, and 24 more whose tops or products were their cell's lowest in a quicker look at the rest. At the random ones it found a saddle at 16, products that didn't last at 5, no path at 2 and the molecule splitting at another bond first at 1. Those counts aren't DFT's.", "summary_eV": {"the lowest top over the free gas": {"r²SCAN+rVV10": 0.99, "r²SCAN": 1.11, "rev-vdW-DF2": 1.11, "PBE0-D3(BJ)": 0.93, "note": "M and X stay bonded."}, "the barrier at the bond with the lowest top": {"r²SCAN+rVV10": 0.11, "r²SCAN": 0.12, "rev-vdW-DF2": 0.1, "PBE0-D3(BJ)": 0.13, "note": "M and X stay bonded."}, "the lowest energy of reaction": {"r²SCAN+rVV10": -0.17, "r²SCAN": -0.04, "rev-vdW-DF2": -0.01, "PBE0-D3(BJ)": -0.27, "note": "H₂ might instead reduce the cations, with both H on O, which wasn't searched, and may end far lower."}, "a typical top over the free gas": {"r²SCAN+rVV10": 2.1, "r²SCAN": 2.23, "rev-vdW-DF2": 2.13, "PBE0-D3(BJ)": 2.12, "note": "It's over 3 bonds. M and X stay bonded at 1 of them."}, "a typical barrier": {"note": "None is given at a metal, where it would mostly measure dragging a bound molecule from another cation to a crowded bond."}, "a typical energy of reaction": {"r²SCAN+rVV10": 0.92, "r²SCAN": 1.05, "rev-vdW-DF2": 0.99, "PBE0-D3(BJ)": 0.85, "note": "It's over 3 bonds. M and X stay bonded at 1 of them."}}, "methods_agree_on": {"the sign of the lowest energy of reaction": true, "the sign of a typical energy of reaction": true, "the order of the bonds' tops": true, "the order of their energies of reaction": true}, "bonds": [{"cell": 1, "atoms_M_and_X": [3, 44], "chosen_for": "a low top", "outcome": "The path has one saddle.", "over_the_free_gas_and_the_bare_film_eV": {"before the top": {"r²SCAN+rVV10": 0.51, "r²SCAN": 0.64, "rev-vdW-DF2": 0.63, "PBE0-D3(BJ)": 0.51}, "top": {"r²SCAN+rVV10": 1.0, "r²SCAN": 1.14, "rev-vdW-DF2": 1.07, "PBE0-D3(BJ)": 1.05}, "products": {"r²SCAN+rVV10": 0.68, "r²SCAN": 0.82, "rev-vdW-DF2": 0.79, "PBE0-D3(BJ)": 0.68}}, "barrier_eV": {"r²SCAN+rVV10": 0.49, "r²SCAN": 0.5, "rev-vdW-DF2": 0.44, "PBE0-D3(BJ)": 0.54}, "r²SCAN+rVV10": {"zero-point_energies_to_add_eV": {"before the top": 0.16, "top": 0.12, "products": 0.23}, "top's_imaginary_wavenumber_with_the_rest_of_the_film_held_per_cm": 609, "bare_film": {"M's_neighbours_Å": "O 1.85, O 1.91, O 1.94, O 1.95, O 2.13", "X's_neighbours_Å": "Zn 1.93, Zn 1.95, In 2.11, Ga 2.13", "angles_at_X_from_M_degrees": [93, 121, 129], "distances_Å": {"M–X": 2.13}, "Bader_charges": {"M": 1.94, "X": -1.26}, "gap_at_Γ_eV": {"r²SCAN+rVV10": 1.49, "PBE0-D3(BJ)": 3.42}}, "before the top": {"distances_Å": {"M–X": 2.25, "M–Y": 2.62, "Y–H": 0.76, "X–H": 2.35}, "Bader_charges": {"M": 1.92, "X": -1.25, "Y": 0.02, "H": -0.04}, "Y's_neighbours_Å": "H 0.76", "gap_at_Γ_eV": {"r²SCAN+rVV10": 1.59, "PBE0-D3(BJ)": 3.53}}, "top": {"distances_Å": {"M–X": 2.86, "M–Y": 1.88, "Y–H": 0.91, "X–H": 1.35}, "Bader_charges": {"M": 1.88, "X": -1.2, "Y": -0.29, "H": 0.3}, "gap_at_Γ_eV": {"r²SCAN+rVV10": 1.58, "PBE0-D3(BJ)": 3.23}}, "products": {"distances_Å": {"M–X": 2.96, "M–Y": 1.62, "Y–H": 1.47, "X–H": 1.0}, "Bader_charges": {"M": 1.74, "X": -1.26, "Y": -0.36, "H": 0.57}, "Y's_neighbours_Å": "Ga 1.62", "gap_at_Γ_eV": {"r²SCAN+rVV10": 1.52, "PBE0-D3(BJ)": 3.05}}, "atoms_about_M_at_the_top_Å": "Ga(M) 0.00 0.00 0.00; O -0.50 0.21 -1.76; O 1.81 -0.48 -0.16; H(Y) 0.12 -1.55 1.06; O 0.51 1.79 0.49; O -1.83 0.06 0.75; H(H) 0.21 -0.99 1.77; O(X) 0.13 -0.18 2.85; In 2.53 1.47 0.07; Zn -1.55 0.72 2.70; Zn 2.31 -2.30 -0.08; O -1.43 -3.10 0.56; Zn 1.47 0.95 3.60; O -2.19 -1.85 2.96; In -0.35 -1.85 4.03; O 1.71 -2.22 4.30; O 0.19 1.29 5.28", "rates": {"25 °C": {"log10_prefactor_per_s": 13.4, "log10_rate_once_there_per_s": 5.1, "log10_rate_at_1_bar_per_s": -11.4, "its_range_over_the_methods": [-13.7, -11.4], "free_energy_of_reaction_eV": 1.21}, "400 °C": {"log10_prefactor_per_s": 12.9, "log10_rate_once_there_per_s": 9.3, "log10_rate_at_1_bar_per_s": -1.5, "its_range_over_the_methods": [-2.5, -1.5], "free_energy_of_reaction_eV": 1.71}, "900 °C": {"log10_prefactor_per_s": 12.7, "log10_rate_once_there_per_s": 10.6, "log10_rate_at_1_bar_per_s": 1.9, "its_range_over_the_methods": [1.3, 1.9], "free_energy_of_reaction_eV": 2.38}}}}, {"cell": 1, "atoms_M_and_X": [8, 60], "chosen_for": "being typical", "outcome": "The path has one saddle.", "over_the_free_gas_and_the_bare_film_eV": {"before the top": {"r²SCAN+rVV10": 1.8, "r²SCAN": 1.92, "rev-vdW-DF2": 1.86, "PBE0-D3(BJ)": 1.81}, "top": {"r²SCAN+rVV10": 2.03, "r²SCAN": 2.16, "rev-vdW-DF2": 2.07, "PBE0-D3(BJ)": 2.07}, "products": {"r²SCAN+rVV10": 1.14, "r²SCAN": 1.26, "rev-vdW-DF2": 1.28, "PBE0-D3(BJ)": 1.09}}, "barrier_eV": {"r²SCAN+rVV10": 0.23, "r²SCAN": 0.23, "rev-vdW-DF2": 0.21, "PBE0-D3(BJ)": 0.26}, "r²SCAN+rVV10": {"zero-point_energies_to_add_eV": {"before the top": 0.2, "top": 0.17, "products": 0.25}, "top's_imaginary_wavenumber_with_the_rest_of_the_film_held_per_cm": 348, "bare_film": {"M's_neighbours_Å": "O 1.81, O 1.98, O 1.99, O 2.01, O 2.01", "X's_neighbours_Å": "Ga 1.89, Ga 2.01, Zn 2.12, Zn 2.26", "angles_at_X_from_M_degrees": [89, 106, 126], "distances_Å": {"M–X": 2.01}, "Bader_charges": {"M": 1.92, "X": -1.31}, "gap_at_Γ_eV": {"r²SCAN+rVV10": 1.49, "PBE0-D3(BJ)": 3.42}}, "before the top": {"distances_Å": {"M–X": 3.26, "M–Y": 2.2, "Y–H": 0.75, "X–H": 2.07}, "Bader_charges": {"M": 1.88, "X": -1.3, "Y": 0.02, "H": -0.05}, "Y's_neighbours_Å": "H 0.75", "other_bonds_changed": {"made": {"In–O(X)": 1}}, "gap_at_Γ_eV": {"r²SCAN+rVV10": 1.52, "PBE0-D3(BJ)": 3.46}}, "top": {"distances_Å": {"M–X": 3.33, "M–Y": 1.78, "Y–H": 0.83, "X–H": 1.44}, "Bader_charges": {"M": 1.87, "X": -1.26, "Y": -0.24, "H": 0.23}, "other_bonds_changed": {"made": {"Ga–O": 1, "In–O(X)": 1}}, "gap_at_Γ_eV": {"r²SCAN+rVV10": 1.52, "PBE0-D3(BJ)": 3.22}}, "products": {"distances_Å": {"M–X": 3.44, "M–Y": 1.63, "Y–H": 1.23, "X–H": 0.99}, "Bader_charges": {"M": 1.78, "X": -1.27, "Y": -0.43, "H": 0.55}, "Y's_neighbours_Å": "Ga 1.63", "other_bonds_changed": {"made": {"Ga–O": 1, "In–O(X)": 1}, "parted": {"Ga–O(X)": 1}}, "gap_at_Γ_eV": {"r²SCAN+rVV10": 1.59, "PBE0-D3(BJ)": 3.4}}, "atoms_about_M_at_the_top_Å": "Ga(M) 0.00 0.00 0.00; H(Y) 1.14 0.43 -1.30; O 1.61 -0.73 0.32; O -0.95 -0.07 1.62; O -1.16 -1.30 -0.81; O -0.11 1.99 -0.02; H(H) 0.57 0.71 -1.84; In -0.68 2.03 2.05; O -2.50 1.14 -1.73; O 1.40 -1.68 -2.45; Zn -1.13 2.60 -1.68; O(X) 0.09 1.22 -3.10; Ga 1.63 2.93 0.21; Zn 2.72 -2.00 -0.72; O 3.21 1.95 0.14; Ga 1.63 -0.13 -3.43; O -1.17 -1.11 -3.72; O 2.84 1.25 -2.94; Zn 1.39 2.68 -3.05; Zn 4.01 1.10 -1.37; In -0.72 0.50 -5.06; O 1.41 0.23 -5.25; O -2.42 1.70 -4.58", "rates": {"25 °C": {"log10_prefactor_per_s": 13.3, "log10_rate_once_there_per_s": 9.4, "log10_rate_at_1_bar_per_s": -29.6, "its_range_over_the_methods": [-31.8, -29.6], "free_energy_of_reaction_eV": 1.7}, "400 °C": {"log10_prefactor_per_s": 13.1, "log10_rate_once_there_per_s": 11.3, "log10_rate_at_1_bar_per_s": -9.6, "its_range_over_the_methods": [-10.5, -9.6], "free_energy_of_reaction_eV": 2.2}, "900 °C": {"log10_prefactor_per_s": 13.0, "log10_rate_once_there_per_s": 12.0, "log10_rate_at_1_bar_per_s": -2.8, "its_range_over_the_methods": [-3.3, -2.8], "free_energy_of_reaction_eV": 2.89}}}}, {"cell": 2, "atoms_M_and_X": [1, 63], "chosen_for": "a low top", "outcome": "The path has one saddle. The molecule rests on another atom than M, and the barrier includes its move from there, where it may split more easily. M and X stay bonded in the products.", "over_the_free_gas_and_the_bare_film_eV": {"before the top": {"r²SCAN+rVV10": 0.87, "r²SCAN": 0.99, "rev-vdW-DF2": 1.01, "PBE0-D3(BJ)": 0.8}, "top": {"r²SCAN+rVV10": 0.99, "r²SCAN": 1.11, "rev-vdW-DF2": 1.11, "PBE0-D3(BJ)": 0.93}, "products": {"r²SCAN+rVV10": -0.05, "r²SCAN": 0.08, "rev-vdW-DF2": 0.08, "PBE0-D3(BJ)": -0.18}}, "barrier_eV": {"r²SCAN+rVV10": 0.11, "r²SCAN": 0.12, "rev-vdW-DF2": 0.1, "PBE0-D3(BJ)": 0.13}, "r²SCAN+rVV10": {"zero-point_energies_to_add_eV": {"before the top": 0.18, "top": 0.12, "products": 0.2}, "top's_imaginary_wavenumber_with_the_rest_of_the_film_held_per_cm": 445, "bare_film": {"M's_neighbours_Å": "O 1.82, O 1.85, O 1.89, O 1.95, O 2.29", "X's_neighbours_Å": "Ga 1.84, Ga 1.89, Zn 2.06", "angles_at_X_from_M_degrees": [96, 149], "distances_Å": {"M–X": 1.89}, "Bader_charges": {"M": 1.93, "X": -1.28}, "gap_at_Γ_eV": {"r²SCAN+rVV10": 1.32, "PBE0-D3(BJ)": 3.24}}, "before the top": {"distances_Å": {"M–X": 1.92, "M–Y": 2.79, "Y–H": 0.77, "X–H": 1.87}, "Bader_charges": {"M": 1.93, "X": -1.25, "Y": -0.05, "H": 0.01}, "Y's_neighbours_Å": "H 0.77, In 2.25", "other_bonds_changed": {"parted": {"In–O": 1}}, "gap_at_Γ_eV": {"r²SCAN+rVV10": 1.49, "PBE0-D3(BJ)": 3.42}}, "top": {"distances_Å": {"M–X": 1.92, "M–Y": 2.59, "Y–H": 0.88, "X–H": 1.38}, "Bader_charges": {"M": 1.92, "X": -1.21, "Y": -0.3, "H": 0.27}, "other_bonds_changed": {"parted": {"O(X)–Zn": 1}}, "gap_at_Γ_eV": {"r²SCAN+rVV10": 1.55, "PBE0-D3(BJ)": 3.46}}, "products": {"distances_Å": {"M–X": 2.11, "M–Y": 1.9, "Y–H": 3.29, "X–H": 1.01}, "Bader_charges": {"M": 1.92, "X": -1.33, "Y": -0.45, "H": 0.65}, "Y's_neighbours_Å": "Ga 1.90, In 1.94", "other_bonds_changed": {"made": {"In–H(Y)": 1}}, "gap_at_Γ_eV": {"r²SCAN+rVV10": 1.56, "PBE0-D3(BJ)": 3.36}}, "atoms_about_M_at_the_top_Å": "Ga(M) 0.00 0.00 0.00; O 0.90 -1.06 -1.14; O -1.81 -0.34 -0.02; O(X) 1.18 0.61 1.39; O 0.00 1.88 -0.48; H(H) -0.06 0.93 1.93; O 0.24 -1.92 1.36; H(Y) -0.89 1.10 2.17; Ga 1.56 -0.97 2.23; Zn 0.83 -2.85 -0.32; In -0.95 3.00 1.30; In -3.34 0.20 1.27; O -2.36 -0.83 3.01; O 0.80 -0.58 3.86; Zn 0.93 1.41 3.83; O -2.95 1.82 2.55; O 0.41 3.19 2.92; O 3.87 0.90 1.97; In -2.43 0.81 4.43", "rates": {"25 °C": {"log10_prefactor_per_s": 13.7, "log10_rate_once_there_per_s": 11.8, "log10_rate_at_1_bar_per_s": -11.2, "its_range_over_the_methods": [-13.3, -10.3], "free_energy_of_reaction_eV": 0.46}, "400 °C": {"log10_prefactor_per_s": 13.3, "log10_rate_once_there_per_s": 12.4, "log10_rate_at_1_bar_per_s": -1.4, "its_range_over_the_methods": [-2.3, -1.0], "free_energy_of_reaction_eV": 0.97}, "900 °C": {"log10_prefactor_per_s": 13.1, "log10_rate_once_there_per_s": 12.6, "log10_rate_at_1_bar_per_s": 2.0, "its_range_over_the_methods": [1.5, 2.2], "free_energy_of_reaction_eV": 1.65}}}}, {"cell": 2, "atoms_M_and_X": [6, 63], "chosen_for": "low products", "outcome": "The path has one saddle. The products' lowest form is 0.69 eV under the path's own end. M and X are still bonded at the path's end, so any barrier to their parting isn't included.", "over_the_free_gas_and_the_bare_film_eV": {"before the top": {"r²SCAN+rVV10": 0.91, "r²SCAN": 1.03, "rev-vdW-DF2": 1.04, "PBE0-D3(BJ)": 0.86}, "top": {"r²SCAN+rVV10": 1.58, "r²SCAN": 1.72, "rev-vdW-DF2": 1.59, "PBE0-D3(BJ)": 1.64}, "products": {"r²SCAN+rVV10": -0.17, "r²SCAN": -0.04, "rev-vdW-DF2": -0.01, "PBE0-D3(BJ)": -0.27}}, "barrier_eV": {"r²SCAN+rVV10": 0.67, "r²SCAN": 0.69, "rev-vdW-DF2": 0.55, "PBE0-D3(BJ)": 0.78}, "r²SCAN+rVV10": {"zero-point_energies_to_add_eV": {"before the top": 0.2, "top": 0.09, "products": 0.25}, "top's_imaginary_wavenumber_with_the_rest_of_the_film_held_per_cm": 1186, "bare_film": {"M's_neighbours_Å": "O 1.81, O 1.84, O 1.85, O 1.86", "X's_neighbours_Å": "Ga 1.84, Ga 1.89, Zn 2.06", "angles_at_X_from_M_degrees": [89, 96], "distances_Å": {"M–X": 1.84}, "Bader_charges": {"M": 1.86, "X": -1.28}, "gap_at_Γ_eV": {"r²SCAN+rVV10": 1.32, "PBE0-D3(BJ)": 3.24}}, "before the top": {"distances_Å": {"M–X": 1.89, "M–Y": 2.13, "Y–H": 0.76, "X–H": 2.19}, "Bader_charges": {"M": 1.88, "X": -1.29, "Y": -0.01, "H": 0.0}, "Y's_neighbours_Å": "H 0.76", "gap_at_Γ_eV": {"r²SCAN+rVV10": 1.41, "PBE0-D3(BJ)": 3.33}}, "top": {"distances_Å": {"M–X": 1.96, "M–Y": 1.94, "Y–H": 1.0, "X–H": 1.25}, "Bader_charges": {"M": 1.86, "X": -1.23, "Y": -0.34, "H": 0.38}, "gap_at_Γ_eV": {"r²SCAN+rVV10": 1.34, "PBE0-D3(BJ)": 2.81}}, "products": {"distances_Å": {"M–X": 2.71, "M–Y": 1.56, "Y–H": 3.22, "X–H": 0.99}, "Bader_charges": {"M": 1.66, "X": -1.32, "Y": -0.35, "H": 0.63}, "Y's_neighbours_Å": "Ga 1.56", "other_bonds_changed": {"made": {"In–O(X)": 1}}, "gap_at_Γ_eV": {"r²SCAN+rVV10": 1.53, "PBE0-D3(BJ)": 3.45}}, "atoms_about_M_at_the_top_Å": "Ga(M) 0.00 0.00 0.00; O 1.54 -0.89 0.32; O -0.81 0.39 1.61; O -1.38 -0.78 -0.96; H(H) 0.46 1.39 -1.25; H(Y) 0.95 0.59 -1.59; O(X) -0.56 1.77 -0.64; Zn -0.63 2.43 1.37; Ga -1.62 1.05 -2.13; In -2.55 -1.35 0.72; Ga 2.10 -1.89 -1.12; O 2.32 2.04 -0.31; O -0.68 0.10 -3.38; Zn 2.90 0.83 -1.74; O 2.42 -0.88 -2.64; O -1.56 2.92 -2.70; O 1.77 2.05 -3.30; O -1.16 4.29 0.61", "rates": {"25 °C": {"log10_prefactor_per_s": 14.6, "log10_rate_once_there_per_s": 3.3, "log10_rate_at_1_bar_per_s": -20.7, "its_range_over_the_methods": [-23.1, -20.7], "free_energy_of_reaction_eV": 0.39}, "400 °C": {"log10_prefactor_per_s": 13.8, "log10_rate_once_there_per_s": 8.8, "log10_rate_at_1_bar_per_s": -5.5, "its_range_over_the_methods": [-6.6, -5.5], "free_energy_of_reaction_eV": 0.89}, "900 °C": {"log10_prefactor_per_s": 13.5, "log10_rate_once_there_per_s": 10.6, "log10_rate_at_1_bar_per_s": -0.3, "its_range_over_the_methods": [-1.0, -0.3], "free_energy_of_reaction_eV": 1.57}}}}, {"cell": 2, "atoms_M_and_X": [6, 69], "chosen_for": "being typical", "outcome": "The path has one saddle. M and X stay bonded in the products.", "over_the_free_gas_and_the_bare_film_eV": {"before the top": {"r²SCAN+rVV10": 0.91, "r²SCAN": 1.03, "rev-vdW-DF2": 1.04, "PBE0-D3(BJ)": 0.87}, "top": {"r²SCAN+rVV10": 2.08, "r²SCAN": 2.22, "rev-vdW-DF2": 2.1, "PBE0-D3(BJ)": 2.16}, "products": {"r²SCAN+rVV10": 0.6, "r²SCAN": 0.73, "rev-vdW-DF2": 0.68, "PBE0-D3(BJ)": 0.49}}, "barrier_eV": {"r²SCAN+rVV10": 1.17, "r²SCAN": 1.18, "rev-vdW-DF2": 1.06, "PBE0-D3(BJ)": 1.29}, "r²SCAN+rVV10": {"zero-point_energies_to_add_eV": {"before the top": 0.21, "top": 0.13, "products": 0.23}, "top's_imaginary_wavenumber_with_the_rest_of_the_film_held_per_cm": 824, "bare_film": {"M's_neighbours_Å": "O 1.81, O 1.84, O 1.85, O 1.86", "X's_neighbours_Å": "Ga 1.86, Zn 2.00, In 2.10, Ga 2.29", "angles_at_X_from_M_degrees": [83, 98, 116], "distances_Å": {"M–X": 1.86}, "Bader_charges": {"M": 1.86, "X": -1.29}, "gap_at_Γ_eV": {"r²SCAN+rVV10": 1.32, "PBE0-D3(BJ)": 3.24}}, "before the top": {"distances_Å": {"M–X": 1.86, "M–Y": 2.02, "Y–H": 0.76, "X–H": 2.6}, "Bader_charges": {"M": 1.88, "X": -1.29, "Y": 0.01, "H": -0.02}, "Y's_neighbours_Å": "H 0.76, Ga 2.02", "gap_at_Γ_eV": {"r²SCAN+rVV10": 1.41, "PBE0-D3(BJ)": 3.33}}, "top": {"distances_Å": {"M–X": 2.48, "M–Y": 1.8, "Y–H": 0.93, "X–H": 1.31}, "Bader_charges": {"M": 1.88, "X": -1.23, "Y": -0.29, "H": 0.28}, "other_bonds_changed": {"made": {"Ga(M)–O": 1}, "parted": {"In–O": 1}}, "gap_at_Γ_eV": {"r²SCAN+rVV10": 1.47, "PBE0-D3(BJ)": 3.29}}, "products": {"distances_Å": {"M–X": 1.96, "M–Y": 1.54, "Y–H": 3.31, "X–H": 1.02}, "Bader_charges": {"M": 1.65, "X": -1.32, "Y": -0.32, "H": 0.65}, "Y's_neighbours_Å": "Ga 1.54", "other_bonds_changed": {"made": {"In–O": 1}, "parted": {"Ga(M)–O": 1}}, "gap_at_Γ_eV": {"r²SCAN+rVV10": 1.63, "PBE0-D3(BJ)": 3.54}}, "atoms_about_M_at_the_top_Å": "Ga(M) 0.00 0.00 0.00; H(Y) 0.26 -0.55 -1.69; H(H) -0.51 -1.00 -1.43; O 1.12 -1.46 0.35; O -1.26 1.30 -0.55; O -1.14 -0.24 1.51; O 1.57 1.21 -0.16; O(X) -1.74 -1.33 -1.14; Zn -1.21 1.87 1.41; Ga -2.06 0.51 -2.07; Zn 2.54 0.12 -1.58; Ga 1.68 -2.53 -1.03; In -2.78 -1.82 0.63; O 2.03 -1.50 -2.54; O 1.26 1.35 -3.23; O -1.30 -0.34 -3.54; Zn -1.31 -2.20 -2.91; O 0.32 -3.73 -1.38; O -3.89 0.23 -2.25; O -3.05 -3.10 -3.07", "rates": {"25 °C": {"log10_prefactor_per_s": 14.0, "log10_rate_once_there_per_s": -5.7, "log10_rate_at_1_bar_per_s": -29.8, "its_range_over_the_methods": [-32.2, -29.8], "free_energy_of_reaction_eV": 1.13}, "400 °C": {"log10_prefactor_per_s": 13.5, "log10_rate_once_there_per_s": 4.8, "log10_rate_at_1_bar_per_s": -9.6, "its_range_over_the_methods": [-10.6, -9.6], "free_energy_of_reaction_eV": 1.62}, "900 °C": {"log10_prefactor_per_s": 13.3, "log10_rate_once_there_per_s": 8.3, "log10_rate_at_1_bar_per_s": -2.7, "its_range_over_the_methods": [-3.3, -2.7], "free_energy_of_reaction_eV": 2.28}}}}, {"cell": 2, "atoms_M_and_X": [13, 53], "chosen_for": "being typical", "outcome": "The path has one saddle. The products' lowest form is 0.21 eV under the path's own end.", "over_the_free_gas_and_the_bare_film_eV": {"before the top": {"r²SCAN+rVV10": 0.33, "r²SCAN": 0.46, "rev-vdW-DF2": 0.44, "PBE0-D3(BJ)": 0.32}, "top": {"r²SCAN+rVV10": 2.18, "r²SCAN": 2.3, "rev-vdW-DF2": 2.2, "PBE0-D3(BJ)": 2.12}, "products": {"r²SCAN+rVV10": 1.03, "r²SCAN": 1.16, "rev-vdW-DF2": 1.03, "PBE0-D3(BJ)": 0.98}}, "barrier_eV": {"r²SCAN+rVV10": 1.85, "r²SCAN": 1.84, "rev-vdW-DF2": 1.76, "PBE0-D3(BJ)": 1.81}, "r²SCAN+rVV10": {"zero-point_energies_to_add_eV": {"before the top": 0.13, "top": 0.21, "products": 0.22}, "top's_imaginary_wavenumber_with_the_rest_of_the_film_held_per_cm": 142, "bare_film": {"M's_neighbours_Å": "O 1.88, O 1.88, O 1.90, O 1.92, O 2.11", "X's_neighbours_Å": "Zn 2.05, In 2.11, Ga 2.11, In 2.14", "angles_at_X_from_M_degrees": [98, 110, 139], "distances_Å": {"M–X": 2.11}, "Bader_charges": {"M": 1.94, "X": -1.28}, "gap_at_Γ_eV": {"r²SCAN+rVV10": 1.32, "PBE0-D3(BJ)": 3.24}}, "before the top": {"distances_Å": {"M–X": 2.1, "M–Y": 3.48, "Y–H": 0.75, "X–H": 5.36}, "Bader_charges": {"M": 1.95, "X": -1.28, "Y": 0.02, "H": -0.04}, "Y's_neighbours_Å": "H 0.75", "gap_at_Γ_eV": {"r²SCAN+rVV10": 1.4, "PBE0-D3(BJ)": 3.32}}, "top": {"distances_Å": {"M–X": 3.02, "M–Y": 1.94, "Y–H": 0.76, "X–H": 1.81}, "Bader_charges": {"M": 1.9, "X": -1.24, "Y": -0.09, "H": 0.06}, "other_bonds_changed": {"made": {"In–O": 1}, "parted": {"O–Zn": 1}}, "gap_at_Γ_eV": {"r²SCAN+rVV10": 1.53, "PBE0-D3(BJ)": 3.42}}, "products": {"distances_Å": {"M–X": 2.99, "M–Y": 1.65, "Y–H": 2.46, "X–H": 1.05}, "Bader_charges": {"M": 1.79, "X": -1.3, "Y": -0.39, "H": 0.64}, "Y's_neighbours_Å": "Ga 1.65, Zn 1.83", "other_bonds_changed": {"made": {"Ga–O": 1}}, "gap_at_Γ_eV": {"r²SCAN+rVV10": 1.11, "PBE0-D3(BJ)": 2.52}}, "atoms_about_M_at_the_top_Å": "Ga(M) 0.00 0.00 0.00; O 0.81 1.12 1.19; O -0.44 0.74 -1.63; O 1.39 -1.19 -0.30; O -1.93 -0.11 0.17; H(Y) -0.42 -1.73 0.76; H(H) -0.44 -1.30 1.39; Ga -1.85 1.85 -1.06; O(X) -0.98 -0.35 2.83; O -1.46 -2.96 -1.04; In -2.74 -0.95 1.93; In 1.87 -2.81 1.09; O 2.18 -1.48 2.80; O 0.03 -3.26 2.13; Zn -1.41 -3.63 0.76; In 0.23 -1.79 3.71; O -2.94 -3.01 1.76; Zn -1.86 0.77 4.20; O -3.64 0.03 3.63; O -0.33 -0.56 5.39", "rates": {"25 °C": {"log10_prefactor_per_s": 11.1, "log10_rate_once_there_per_s": -20.2, "log10_rate_at_1_bar_per_s": -32.8, "its_range_over_the_methods": [-34.9, -31.9], "free_energy_of_reaction_eV": 1.56}, "400 °C": {"log10_prefactor_per_s": 11.6, "log10_rate_once_there_per_s": -2.2, "log10_rate_at_1_bar_per_s": -11.0, "its_range_over_the_methods": [-11.9, -10.6], "free_energy_of_reaction_eV": 2.08}, "900 °C": {"log10_prefactor_per_s": 11.7, "log10_rate_once_there_per_s": 3.7, "log10_rate_at_1_bar_per_s": -3.6, "its_range_over_the_methods": [-4.1, -3.4], "free_energy_of_reaction_eV": 2.79}}}}], "run_times": ["r²SCAN+rVV10 relaxation of the film alone, in VASP, 3 runs (105 atoms): 842 to 3,823 s each on 16 vCPUs (AMD EPYC).", "a search for the reaction's paths with the learned potential PET-MAD and D3(BJ), 3 runs (107 atoms): 5,621 to 11,050 s each on 8 vCPUs (AMD EPYC).", "r²SCAN+rVV10 search for the saddle and its two sides, in VASP, with the learned potential PET-MAD choosing the steps, 6 runs (107 atoms): 4,676 to 15,109 s each on 16 vCPUs (AMD EPYC, Intel Xeon).", "r²SCAN+rVV10 relaxation of the products, in VASP, with the learned potential PET-MAD choosing the steps, 6 runs (107 atoms): 586 to 2,035 s each on 16 vCPUs (AMD EPYC, Intel Xeon).", "single points in r²SCAN+rVV10, then rev-vdW-DF2, then r²SCAN, then PBE0-D3(BJ), in VASP, 21 runs (2 to 107 atoms): 162 to 15,873 s each on 16 vCPUs (AMD EPYC, Intel Xeon).", "r²SCAN+rVV10 vibrations of the reacting atoms, by finite differences, in VASP, 24 runs (105 to 107 atoms): 1,800 to 7,967 s each on 16 vCPUs (AMD EPYC, Intel Xeon).", "r²SCAN+rVV10 single points with no spin, opposed spins and as a triplet, in VASP, 12 runs (107 atoms): 1,590 to 5,299 s each on 16 vCPUs (AMD EPYC, Intel Xeon).", "r²SCAN+rVV10 relaxation of the film once the gas is taken out, in VASP, with the learned potential PET-MAD choosing the steps, 6 runs (105 atoms): 728 to 5,425 s each on 16 vCPUs (AMD EPYC, Intel Xeon).", "r²SCAN+rVV10 relaxation and vibrations of the free gas, in VASP (2 atoms): 198 s on 16 vCPUs (AMD EPYC)."]}